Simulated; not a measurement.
{"formula": "Ca4GeP4", "space_group": "P4_2/nmc", "property": "point defect", "of": {"defect": "Ge on Ca's site"}, "method": {"name": "HSE06 supercell at one k-point, with the atoms held where r²SCAN left them after a search in PBEsol, and corrected for its size", "program": "VASP 6.6.1, with our DFT code for the band gap and the permittivities, our DFT code for the step to the valence-band top, and pydefect 0.10.1 for the correction", "known_error": "This sort of defect wasn't checked systematically, but donors' levels deeper than 0.1 eV were 0.3 eV from measured ones on average, and anion vacancies' 0.5 eV. Any check of this hybrid's levels against measurement, here or in the notes, used r²SCAN's step from the supercell's highest filled level to the valence-band top. None was repeated with the hybrid's own step, which is used here. That step is calculated in our DFT code, and is taken to be the same in VASP."}, "notes": ["Charges from +2 to 0 were calculated, in a supercell of 54 atoms whose images lie 10.4 Å apart. There, at one mean-value k-point, away from Γ, VASP relaxed 13 defect structures with PBEsol, and then, with r²SCAN, the best at each charge that the defect held. A relaxation stops, often at its first step in the second functional, once it is predicted to gain under 4 meV more in the first or 8 meV in the second, and that gain is counted. One that runs out of steps may have up to 50 meV left. The size correction (after Kumagai and Oba) uses a static permittivity of 15.6 to 17.4 by axis, from our DFT code's perturbation theory with r²SCAN. That functional gives this crystal a direct gap of only 0.42 eV, so the permittivity is a rough one, from a coarse k-mesh that avoids the points of high symmetry."], "caution": "Some of these results are doubtful; see the notes after them.", "values": {"host_band_gap_eV": 0.81, "stable_charges": [2, 0], "further_charges_may_be_stable": true, "transition_levels": [{"charges": "+2/0", "above_valence_band_eV": 0.51, "below_conduction_band_eV": 0.3}]}, "structure": {"origin_choice": 2, "cell": {"a": 8.295, "c": 6.191}, "sites": [["Ca", "8g", 0.25, 0.0184, 0.5696], ["Ge", "2a", 0.75, 0.25, 0.75], ["P", "8g", 0.25, 0.517, 0.0369]], "relaxed_in": "r²SCAN", "starting_structure": "a calculated one from the Alexandria database"}, "ground_state": {"method": "r²SCAN", "program": "our DFT code", "energy_above_hull_meV_per_atom": 26, "magnetic_order": "none"}, "notes_on_the_results": {"notes": ["VASP then ran HSE06 on two of the defect's structures and on the perfect cell, with the atoms held. Those are the states that were stable in r²SCAN or might become so, and the hybrid hasn't tested any other charge. The valence-band top is the perfect cell's highest level, moved by HSE06's own step from its k-point to the true top, and the gap of 0.8 eV is HSE06's by our DFT code. The step from the perfect cell's highest filled level to the valence-band top is 0.15 eV, by two HSE06 runs in our DFT code on r²SCAN's structures: the perfect supercell at its one k-point, and the crystal's own cell on a k-mesh. Having only one k-point shifts that level, usually downwards through the exact exchange, and counting the step from it cancels that error.", "As the Fermi level rises through the gap, the defect's charge goes from +2 to 0. (+2/0) lies 0.51 eV above the valence-band top and 0.30 eV below the conduction-band bottom. It takes more than one electron at once (negative U), and there the charge +1 lies 0.19 eV higher by a hydrogen-like estimate. No negative state was found to be stable in the gap.", "Counting from the valence-band top, the study from r²SCAN's energies, in the same gap, has (+2/0) at 0.45 eV.", "At a charge of +2, it has 4 P at 2.32 to 2.46 Å, where Ca had 6 P at 2.91 to 3.31 Å and 1 Ge at 2.98 Å (of which 1 Ge is now 3.77 Å away and 3 P are now 4.59 to 4.74 Å away), and lies 2.0 Å off the site. At a charge of 0, it has 3 P at 2.50 to 2.59 Å and 1 Ge at 3.00 Å, where Ca had 6 P at 2.91 to 3.31 Å and 1 Ge at 2.98 Å (of which 3 P are now 3.41 to 3.70 Å away), and lies 0.6 Å off the site.", "No run was made at a negative charge, since the search stops where PBEsol shows no level of the defect's own for more electrons, so such a state isn't ruled out.", "At a charge of +2 it has moved so far that it is really an interstitial beside a vacancy. Only the nearest neighbours are listed, so longer bonds may be left out.", "The remaining notes are on the crystal's structure and ground state.", "The crystal lies 26 meV per atom above another structure of this formula, one built by analogy with a form of Ca₄SiP₄, in space group P-43n.", "In r²SCAN, a gap as narrow as this crystal's is often half the real one, or less."]}, "run_times": {"this_property": ["Our DFT code, r²SCAN single point (18 atoms, 24 k-points): 12 s on 4 vCPUs (AMD EPYC).", "Our DFT code, HSE06 single point with band energies (18 atoms, 54 k-points, bands at 2 k-points): 2.9 min on 16 vCPUs (AMD EPYC).", "Our DFT code, r²SCAN single point with band energies (18 atoms, 54 k-points, bands at 4 k-points): 13 s on 4 vCPUs (AMD EPYC).", "Our DFT code, r²SCAN DFPT permittivity and Born charges with their ground state (18 atoms, 36 k-points): 2.4 min on 16 vCPUs (AMD EPYC).", "Our DFT code, r²SCAN DFPT Γ-point phonons with their ground state (18 atoms, 36 k-points): 11 min on 16 vCPUs (AMD EPYC).", "pydefect, finite-size charge corrections, 9 runs: 2 to 3 s each on 4 vCPUs, summing to 19 s.", "Our DFT code, HSE06 single point of the perfect supercell for the step to the valence-band top (54 atoms, 1 k-point): 23 s on 16 vCPUs (Intel Xeon).", "Our DFT code, HSE06 single point with band edges for the step to the valence-band top (18 atoms, 36 k-points): 25 s on 16 vCPUs (Intel Xeon).", "Its runs, timed or not, include those on the perfect crystal, and the semilocal search for the defect's structures."]}}